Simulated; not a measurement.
{"formula": "LaRhAuSn2", "space_group": "P4/nmm", "property": "electric field gradients and quadrupole couplings", "method": {"name": "r²SCAN", "program": "dft", "known_error": "These runs use's own PAW data, which differ from the ground state's."}, "notes": ["The gradients are for atoms at rest. Vzz is the tensor's principal value of largest size. A coupling is the size of eQVzz/h, for the isotope's tabulated quadrupole moment Q (Stone, IAEA, INDC(NDS)-0833, 2021). A site's number counts its element's sites in the structure's order.", "Spin–orbit coupling is left out, which can move the gradients at and beside Au and Sn. In our tests it moved some heavy elements' by next to nothing, and Bi's in Bi₂Se₃ by over half."], "caution": "Some of these results are doubtful; see the notes after them.", "values": {"sites": {"La": {"Vzz_1e21_V_per_m2": 4.01, "asymmetry": 0.0, "isotope": "139La", "quadrupole_coupling_size_MHz": 20.0, "highest_NQR_line_MHz": 4.28}, "Rh": {"Vzz_1e21_V_per_m2": -0.58, "asymmetry": 0.0}, "Au": {"Vzz_1e21_V_per_m2": -10.6, "asymmetry": 0.0, "Vzz_axis": "along c", "isotope": "197Au", "quadrupole_coupling_size_MHz": 140, "highest_NQR_line_MHz": 70.1}, "Sn1": {"Vzz_1e21_V_per_m2": -5.46, "asymmetry": 0.0}, "Sn2": {"Vzz_1e21_V_per_m2": -3.55, "asymmetry": 0.0}}}, "structure": {"origin_choice": 2, "cell": {"a": 4.643, "c": 10.687}, "sites": [["La", "2c", 0.25, 0.25, 0.2497], ["Rh", "2c", 0.25, 0.25, 0.6176], ["Au", "2a", 0.75, 0.25, 0], ["Sn", "2b", 0.75, 0.25, 0.5], ["Sn", "2c", 0.25, 0.25, 0.8561]], "relaxed_in": "r²SCAN", "starting_structure": "a calculated one from the Open Quantum Materials Database"}, "ground_state": {"method": "r²SCAN", "program": "dft", "energy_above_hull_meV_per_atom": 0, "magnetic_order": "none"}, "notes_on_the_results": {"notes": ["By Löwdin's projections in the DFT code, Au's d orbitals hold 9.65 electrons, and dxy + dx²−y² − (dxz + dyz)/2 − dz² is +0.03, with z along the axis of Vzz. These counts move charge from anions to cations, so they compare only between sites with like neighbours, and to about 0.03 electron. A positive imbalance makes Vzz more positive, but uneven p orbitals, which aren't counted, often outweigh it.", "The gradient at Au is less sure than the known error says. Those of linear gold(I) were 11 to 38% too small, and those of square-planar gold(III) up to 1.9 mm/s off, most of all where the measured one is near zero.", "At La, Rh, Sn1 and Sn2, a coarser mesh of k-points may change the gradient by up to a quarter, or by 0.04 × 10²¹ V/m² where it is small."]}, "run_times": {"this_property": ["r²SCAN single point with electric field gradients (10 atoms, 1,690 k-points): 2.4 min on 4 vCPUs (Intel Xeon).", "r²SCAN single point with electric field gradients on a coarser k-mesh as a check (10 atoms, 784 k-points): 60 s on 4 vCPUs (Intel Xeon).", "r²SCAN single point (10 atoms, 384 k-points): 24 s on 4 vCPUs (AMD EPYC).", "Together these used 15 vCPU-minutes."]}}